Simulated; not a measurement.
{"series": "Ions by the loss of Cl from GeCl(OH)ₙ, in the gas", "what_changes": "the number of OH ligands, n", "about": "These values are gathered from the members' own records, and the series may have further members that aren't given here. A pair of members is compared in the methods that have both. The methods disagree on it if two put it in opposite orders, each by more than any stated margin, and it's otherwise too close to tell if one is within that margin. Signs are counted likewise. A percentage is null where the mean size is within the margin. Agreement between methods doesn't show that they're right.", "quantities": [{"quantity": "the threshold at 0 K of dissociative attachment, with the electron on what is lost, in eV", "methods_and_checks": ["A threshold is the least energy that an electron has to bring for the parts at rest, with no barrier or resonance calculated, and a negative one means that the step gives out energy. Single points in PySCF, in a triple-zeta basis with diffuse functions (quadruple zeta for CCSD(T)), on ωB97X-D3(BJ) structures, with a shared spin–orbit shift and, unless the value is vertical, zero-point energy. A member may never have been made. Each ion has the lowest form that any start reached. Other isomers weren't searched for, and may lie lower. Thresholds of attachment aren't checked against measurements."], "members": [{"member": "e⁻ + GeCl → Ge + Cl⁻", "note": "One determinant may give only part of the spin–orbit lowering of the free Ge, so thresholds that produce it may be too high.", "ωB97M-V": 0.48, "PBE0-D3(BJ)": 0.57, "r²SCAN-D4": 0.6, "B2GP-PLYP-D3(BJ)": 0.52, "CCSD(T)": 0.45}, {"member": "e⁻ + GeCl(OH) → Ge(OH) + Cl⁻", "ωB97M-V": 0.72, "PBE0-D3(BJ)": 0.76, "r²SCAN-D4": 0.76, "B2GP-PLYP-D3(BJ)": 0.75, "CCSD(T)": 0.73}, {"member": "e⁻ + GeCl(OH)2 → Ge(OH)2 + Cl⁻", "ωB97M-V": -1.8, "PBE0-D3(BJ)": -1.55, "r²SCAN-D4": -1.5, "B2GP-PLYP-D3(BJ)": -1.7, "CCSD(T)": -1.74}, {"member": "e⁻ + GeCl(OH)3 → Ge(OH)3 + Cl⁻", "ωB97M-V": 0.51, "PBE0-D3(BJ)": 0.53, "r²SCAN-D4": 0.45, "B2GP-PLYP-D3(BJ)": 0.58, "CCSD(T)": 0.66}], "agreement": {"margin": 0.05, "all methods": {"on_each_member's_sign": {"agree": 4, "disagree": 0}, "on_each_pair's_order": {"agree": 5, "disagree": 1}}, "PBE0-D3(BJ) against ωB97M-V": {"on_each_member's_sign": {"agree": 4, "disagree": 0}, "on_each_pair's_order": {"agree": 5, "disagree": 0, "too_close_to_tell": 1}, "mean_difference": 0.1, "mean_absolute_difference_as_percent_of_the_mean_size": 11.4, "mean_absolute_difference_in_changes_between_members_as_percent_of_their_mean_size": 9.7}, "r²SCAN-D4 against ωB97M-V": {"on_each_member's_sign": {"agree": 4, "disagree": 0}, "on_each_pair's_order": {"agree": 5, "disagree": 0, "too_close_to_tell": 1}, "mean_difference": 0.1, "mean_absolute_difference_as_percent_of_the_mean_size": 14.8, "mean_absolute_difference_in_changes_between_members_as_percent_of_their_mean_size": 15.3}, "B2GP-PLYP-D3(BJ) against ωB97M-V": {"on_each_member's_sign": {"agree": 4, "disagree": 0}, "on_each_pair's_order": {"agree": 5, "disagree": 0, "too_close_to_tell": 1}, "mean_difference": 0.06, "mean_absolute_difference_as_percent_of_the_mean_size": 6.8, "mean_absolute_difference_in_changes_between_members_as_percent_of_their_mean_size": 3.2}, "CCSD(T) against ωB97M-V": {"on_each_member's_sign": {"agree": 4, "disagree": 0}, "on_each_pair's_order": {"agree": 5, "disagree": 0, "too_close_to_tell": 1}, "mean_difference": 0.0475, "mean_absolute_difference_as_percent_of_the_mean_size": 7.1, "mean_absolute_difference_in_changes_between_members_as_percent_of_their_mean_size": 7.8}}}, {"quantity": "the threshold at 0 K of dissociative ionisation, in eV", "methods_and_checks": ["A threshold is the least energy that an electron has to bring for the parts at rest, with no barrier or resonance calculated, and a negative one means that the step gives out energy. Single points in PySCF, in a triple-zeta basis with diffuse functions (quadruple zeta for CCSD(T)), on ωB97X-D3(BJ) structures, with a shared spin–orbit shift and, unless the value is vertical, zero-point energy. A member may never have been made. Each ion has the lowest form that any start reached. Other isomers weren't searched for, and may lie lower. The check that follows covers only the members that are marked as within it. On 16 measured thresholds of dissociative ionisation (of halomethanes, three hydrides and three carbonyls), ωB97M-V is off by a mean of 0.25 eV (2.1%), which passes the limit of 3% that was set beforehand, as do its trends."], "members": [{"member": "e⁻ + GeCl → Ge⁺ + Cl + 2 e⁻", "ωB97M-V": 11.73, "PBE0-D3(BJ)": 11.92, "r²SCAN-D4": 12.12, "B2GP-PLYP-D3(BJ)": 11.75, "CCSD(T)": 11.77}, {"member": "e⁻ + GeCl(OH) → Ge(OH)⁺ + Cl + 2 e⁻", "ωB97M-V": 11.07, "PBE0-D3(BJ)": 11.2, "r²SCAN-D4": 11.3, "B2GP-PLYP-D3(BJ)": 11.07, "CCSD(T)": 11.12}, {"member": "e⁻ + GeCl(OH)2 → Ge(OH)2⁺ + Cl + 2 e⁻", "ωB97M-V": 11.51, "PBE0-D3(BJ)": 11.55, "r²SCAN-D4": 11.59, "B2GP-PLYP-D3(BJ)": 11.49, "CCSD(T)": 11.56}, {"member": "e⁻ + GeCl(OH)3 → Ge(OH)3⁺ + Cl + 2 e⁻", "ωB97M-V": 11.78, "PBE0-D3(BJ)": 11.77, "r²SCAN-D4": 11.82, "B2GP-PLYP-D3(BJ)": 11.73, "CCSD(T)": 11.8}], "agreement": {"margin": 0.05, "all methods": {"on_each_member's_sign": {"agree": 4, "disagree": 0}, "on_each_pair's_order": {"agree": 5, "disagree": 0, "too_close_to_tell": 1}}, "PBE0-D3(BJ) against ωB97M-V": {"on_each_member's_sign": {"agree": 4, "disagree": 0}, "on_each_pair's_order": {"agree": 5, "disagree": 0, "too_close_to_tell": 1}, "mean_difference": 0.0875, "mean_absolute_difference_as_percent_of_the_mean_size": 0.8, "mean_absolute_difference_in_changes_between_members_as_percent_of_their_mean_size": 29.4}, "r²SCAN-D4 against ωB97M-V": {"on_each_member's_sign": {"agree": 4, "disagree": 0}, "on_each_pair's_order": {"agree": 5, "disagree": 0, "too_close_to_tell": 1}, "mean_difference": 0.185, "mean_absolute_difference_as_percent_of_the_mean_size": 1.6, "mean_absolute_difference_in_changes_between_members_as_percent_of_their_mean_size": 51.1}, "B2GP-PLYP-D3(BJ) against ωB97M-V": {"on_each_member's_sign": {"agree": 4, "disagree": 0}, "on_each_pair's_order": {"agree": 5, "disagree": 0, "too_close_to_tell": 1}, "mean_difference": -0.0125, "mean_absolute_difference_as_percent_of_the_mean_size": 0.2, "mean_absolute_difference_in_changes_between_members_as_percent_of_their_mean_size": 9.8}, "CCSD(T) against ωB97M-V": {"on_each_member's_sign": {"agree": 4, "disagree": 0}, "on_each_pair's_order": {"agree": 5, "disagree": 0, "too_close_to_tell": 1}, "mean_difference": 0.04, "mean_absolute_difference_as_percent_of_the_mean_size": 0.3, "mean_absolute_difference_in_changes_between_members_as_percent_of_their_mean_size": 4.3}}}, {"quantity": "the threshold at 0 K of dissociative attachment, with the electron on what remains, in eV", "methods_and_checks": ["A threshold is the least energy that an electron has to bring for the parts at rest, with no barrier or resonance calculated, and a negative one means that the step gives out energy. Single points in PySCF, in a triple-zeta basis with diffuse functions (quadruple zeta for CCSD(T)), on ωB97X-D3(BJ) structures, with a shared spin–orbit shift and, unless the value is vertical, zero-point energy. A member may never have been made. Each ion has the lowest form that any start reached. Other isomers weren't searched for, and may lie lower. Thresholds of attachment aren't checked against measurements."], "members": [{"member": "e⁻ + GeCl → Ge⁻ + Cl", "ωB97M-V": 2.91, "PBE0-D3(BJ)": 2.78, "r²SCAN-D4": 2.73, "B2GP-PLYP-D3(BJ)": 2.87, "CCSD(T)": 2.7}, {"member": "e⁻ + GeCl(OH) → Ge(OH)⁻ + Cl", "ωB97M-V": 3.77, "PBE0-D3(BJ)": 3.62, "r²SCAN-D4": 3.59, "B2GP-PLYP-D3(BJ)": 3.71, "CCSD(T)": 3.64}, {"member": "e⁻ + GeCl(OH)2 → Ge(OH)2⁻ + Cl", "ωB97M-V": 1.75, "PBE0-D3(BJ)": 1.83, "r²SCAN-D4": 1.89, "B2GP-PLYP-D3(BJ)": 1.77, "CCSD(T)": 1.73}, {"member": "e⁻ + GeCl(OH)3 → Ge(OH)3⁻ + Cl", "ωB97M-V": 1.55, "PBE0-D3(BJ)": 1.68, "r²SCAN-D4": 1.68, "B2GP-PLYP-D3(BJ)": 1.63, "CCSD(T)": 1.66}], "agreement": {"margin": 0.05, "all methods": {"on_each_member's_sign": {"agree": 4, "disagree": 0}, "on_each_pair's_order": {"agree": 6, "disagree": 0}}, "PBE0-D3(BJ) against ωB97M-V": {"on_each_member's_sign": {"agree": 4, "disagree": 0}, "on_each_pair's_order": {"agree": 6, "disagree": 0}, "mean_difference": -0.0175, "mean_absolute_difference_as_percent_of_the_mean_size": 4.9, "mean_absolute_difference_in_changes_between_members_as_percent_of_their_mean_size": 13.4}, "r²SCAN-D4 against ωB97M-V": {"on_each_member's_sign": {"agree": 4, "disagree": 0}, "on_each_pair's_order": {"agree": 6, "disagree": 0}, "mean_difference": -0.0225, "mean_absolute_difference_as_percent_of_the_mean_size": 6.3, "mean_absolute_difference_in_changes_between_members_as_percent_of_their_mean_size": 16.2}, "B2GP-PLYP-D3(BJ) against ωB97M-V": {"on_each_member's_sign": {"agree": 4, "disagree": 0}, "on_each_pair's_order": {"agree": 6, "disagree": 0}, "mean_difference": 0.0, "mean_absolute_difference_as_percent_of_the_mean_size": 2.0, "mean_absolute_difference_in_changes_between_members_as_percent_of_their_mean_size": 6.1}, "CCSD(T) against ωB97M-V": {"on_each_member's_sign": {"agree": 4, "disagree": 0}, "on_each_pair's_order": {"agree": 6, "disagree": 0}, "mean_difference": -0.0625, "mean_absolute_difference_as_percent_of_the_mean_size": 4.7, "mean_absolute_difference_in_changes_between_members_as_percent_of_their_mean_size": 13.7}}}]}